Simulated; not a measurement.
{"formula": "AgTa2F11", "space_group": "Ibam", "property": "electric field gradients and quadrupole couplings", "method": {"name": "r²SCAN", "program": "dft", "known_error": "In our tests on 74 crystals, 83 quadrupole couplings of various elements lay typically 10% from the measured ones, and within 25% four times in five, though small ones can be far off."}, "notes": ["The gradients are for atoms at rest. Vzz is the tensor's principal value of largest size. A coupling is the size of eQVzz/h, for the isotope's tabulated quadrupole moment Q (Stone, IAEA, INDC(NDS)-0833, 2021). A site's number counts its element's sites in the structure's order.", "Spin–orbit coupling is left out, which can move the gradients at and beside Ta. In our tests it moved some heavy elements' by next to nothing, and Bi's in Bi₂Se₃ by over half.", "The remaining notes are on the crystal's structure and ground state.", "r²SCAN puts Cu's and Ag's filled d levels too high, so such a compound's gap is typically 1 to 2 eV too narrow, and can close.", "With spin–orbit coupling a gap in r²SCAN is usually too narrow, so it needn't be nearer the real one than the gap without."], "structure": {"cell": {"a": 7.798, "b": 10.058, "c": 10.881}, "sites": [["Ag", "4a", 0, 0, 0.25], ["Ta", "8j", 0.1197, 0.3159, 0], ["F", "4d", 0.5, 0, 0], ["F", "8j", 0.1314, 0.7117, 0], ["F", "16k", 0.1033, 0.1836, 0.1234], ["F", "16k", 0.2438, 0.4077, 0.1228]], "relaxed_in": "r²SCAN", "starting_structure": "a calculated one from the Alexandria database"}, "values": {"sites": {"Ag": {"Vzz_1e21_V_per_m2": -2.0, "asymmetry": 0.08}, "Ta": {"Vzz_1e21_V_per_m2": 46.4, "asymmetry": 0.56, "Vzz_axis": "at 71° to its shortest bond (to F)", "isotope": "181Ta", "quadrupole_coupling_size_MHz": 3558, "highest_NQR_line_MHz": 737}, "F1": {"Vzz_1e21_V_per_m2": 15.3, "asymmetry": 0.34}, "F2": {"Vzz_1e21_V_per_m2": 14.0, "asymmetry": 0.13}, "F3": {"Vzz_1e21_V_per_m2": 8.85, "asymmetry": 0.3}, "F4": {"Vzz_1e21_V_per_m2": 7.76, "asymmetry": 0.39}}}, "ground_state": {"method": "r²SCAN", "program": "dft", "energy_above_hull_meV_per_atom": 35, "magnetic_order": "none"}, "notes_on_the_results": {"notes": ["By Löwdin's projections, Ta's d orbitals hold 2.49 electrons, and dxy + dx²−y² − (dxz + dyz)/2 − dz² is +0.11, with z along the axis of Vzz. These counts move charge from anions to cations, so they compare only between sites with like neighbours, and to about 0.03 electron. A positive imbalance makes Vzz more positive, but uneven p orbitals, which aren't counted, often outweigh it."]}, "run_times": {"this_property": ["r²SCAN single point with electric field gradients (28 atoms, 96 k-points): 11 s on 16 vCPUs (AMD EPYC).", "r²SCAN single point (28 atoms, 96 k-points): 16 s on 16 vCPUs (AMD EPYC).", "Together these used 7.2 vCPU-minutes."]}}